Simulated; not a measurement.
{"series": "Core levels of the products of the adsorption of the hydrides of C, N, O and F on bare Mo(110)", "what_changes": "the element", "about": "These values are gathered from the members' own records, and the series may have further members that aren't given here. A pair of members is compared in the methods that have both. The methods disagree on it if two put it in opposite orders, each by more than any stated margin, and it's otherwise too close to tell if one is within that margin. Signs are counted likewise. A percentage is null where the mean size is within the margin. Agreement between methods doesn't show that they're right.", "quantities": [{"quantity": "shift of the named atom's line from the free molecule's, in eV", "methods_and_checks": ["Plane-wave PAW DFT in VASP 6.6.1, as the difference of total energies with and without a core hole, corrected on a surface for the hole's periodic images. Each functional takes the same structure, which r²SCAN+rVV10 in our DFT code relaxed, mostly from a learned potential's proposal. Each element's binding energies are tied to one measured line, so the functionals' agreement on their size shows little, and it's their changes between members that test them. The runs have a frozen core, and on our test molecules r²SCAN's 2p shifts of Al, Si, P and S were on average 6 to 7% larger than all-electron PySCF's, by up to 0.6 eV, and some metals' were off by as large a share or more. A small shift whose initial- and final-state parts nearly cancel can be off by a larger one. A member with unlike atoms of an element gives the sort that its note names. Unless the quantity names an element, that atom can be of another element from one member to the next, as the one that binds comes first. Outside metals each face has its own zero, its vacuum level, so a change of binding energy between faces includes that of their potentials, and spectra wouldn't show it as it stands. Members can differ in their site and coverage, and their own records have the known errors."], "members": [{"member": "H2O", "note": "1s of O in OH, bonded to H, and to 3 Mo of the surface; counted from free H2O's O bonded to 2 H", "r²SCAN": -2.88, "RPBE": -3.1, "PBEsol": -2.65}, {"member": "HF", "note": "1s of F, bonded to 3 Mo of the surface; counted from free HF's F bonded to H; its sort is unchecked against measurements", "r²SCAN": -5.04, "RPBE": -5.28, "PBEsol": -4.86}], "agreement": {"margin": 0.1, "all methods": {"on_each_member's_sign": {"agree": 2, "disagree": 0}, "on_each_pair's_order": {"agree": 1, "disagree": 0}}, "RPBE against r²SCAN": {"on_each_member's_sign": {"agree": 2, "disagree": 0}, "on_each_pair's_order": {"agree": 1, "disagree": 0}, "mean_difference": -0.23, "mean_absolute_difference_as_percent_of_the_mean_size": 5.8, "mean_absolute_difference_in_changes_between_members_as_percent_of_their_mean_size": 0.9}, "PBEsol against r²SCAN": {"on_each_member's_sign": {"agree": 2, "disagree": 0}, "on_each_pair's_order": {"agree": 1, "disagree": 0}, "mean_difference": 0.205, "mean_absolute_difference_as_percent_of_the_mean_size": 5.2, "mean_absolute_difference_in_changes_between_members_as_percent_of_their_mean_size": 2.3}}}, {"quantity": "shift from the substrate's own line, of a surface atom that the species has changed, in eV", "methods_and_checks": ["Plane-wave PAW DFT in VASP 6.6.1, as the difference of total energies with and without a core hole, corrected on a surface for the hole's periodic images. Each functional takes the same structure, which r²SCAN+rVV10 in our DFT code relaxed, mostly from a learned potential's proposal. Each element's binding energies are tied to one measured line, so the functionals' agreement on their size shows little, and it's their changes between members that test them. The runs have a frozen core, and on our test molecules r²SCAN's 2p shifts of Al, Si, P and S were on average 6 to 7% larger than all-electron PySCF's, by up to 0.6 eV, and some metals' were off by as large a share or more. A small shift whose initial- and final-state parts nearly cancel can be off by a larger one. A member with unlike atoms of an element gives the sort that its note names. Unless the quantity names an element, that atom can be of another element from one member to the next, as the one that binds comes first. Outside metals each face has its own zero, its vacuum level, so a change of binding energy between faces includes that of their potentials, and spectra wouldn't show it as it stands. Members can differ in their site and coverage, and their own records have the known errors."], "members": [{"member": "H2O", "note": "3d5/2 of surface Mo bonded to 10 Mo, and to O of the species", "r²SCAN": -0.08, "RPBE": -0.1, "PBEsol": -0.09}, {"member": "HF", "note": "3d5/2 of surface Mo bonded to H and 10 Mo, and to F of the species; its sort is unchecked against measurements", "r²SCAN": 0.04, "RPBE": 0.01, "PBEsol": 0.01}], "agreement": {"margin": 0.1, "all methods": {"on_each_member's_sign": {"agree": 0, "disagree": 0, "too_close_to_tell": 2}, "on_each_pair's_order": {"agree": 0, "disagree": 0, "too_close_to_tell": 1}}, "RPBE against r²SCAN": {"on_each_member's_sign": {"agree": 0, "disagree": 0, "too_close_to_tell": 2}, "on_each_pair's_order": {"agree": 1, "disagree": 0}, "mean_difference": -0.025, "mean_absolute_difference_as_percent_of_the_mean_size": null, "mean_absolute_difference_in_changes_between_members_as_percent_of_their_mean_size": 8.3}, "PBEsol against r²SCAN": {"on_each_member's_sign": {"agree": 0, "disagree": 0, "too_close_to_tell": 2}, "on_each_pair's_order": {"agree": 0, "disagree": 0, "too_close_to_tell": 1}, "mean_difference": -0.02, "mean_absolute_difference_as_percent_of_the_mean_size": null, "mean_absolute_difference_in_changes_between_members_as_percent_of_their_mean_size": 16.7}}}]}